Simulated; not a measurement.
{"property": "adsorption energy", "adsorbate": "BrF3", "adsorbate_name": "bromine trifluoride", "adsorbate_formula": "BrF3", "surface": "α-cristobalite SiO₂(101) with 4.9 single silanols per nm²", "series": ["Adsorption of fluorinating gases on α-cristobalite SiO₂(101) with 4.9 single silanols per nm², changing the gas", "Adsorption of the compounds MF3 on α-cristobalite SiO₂(101) with 4.9 single silanols per nm², changing the central atom M", "Adsorption of BrF3 on the metals, nitrides and oxides that meet in selective deposition, changing the surface"], "definition": "The energy of the slab with one adsorbate, less those of the relaxed clean slab and the free adsorbate, so that a negative one means binding. It has no zero-point, thermal or spin–orbit term.", "method": "Plane-wave PAW DFT, with a dipole correction and Gaussian smearing of 0.01 eV, extrapolated to none. r²SCAN+rVV10 relaxed the slabs at a cutoff of 570 eV with the Γ point. rev-vdW-DF2, RPBE-D3, HSE06-D3 and ωB97M-V are self-consistent single points on those structures, at 510 eV (570 for ωB97M-V). D3 is the dftd3 library's, with zero damping for RPBE and Becke–Johnson damping for HSE06. The free adsorbate is in a box, at Γ. The DFT code's cutoffs are the middle of a smooth edge, and its single points have its search for lower electronic states. The slab's runs have no spin, and that with the adsorbate was tested for a magnetic state.", "slab": "The slab was cut from the bulk crystal, with two sheets of tetrahedra. Its lowest layers are held at the bulk's places, and their cut bonds are capped with H. Its top was annealed with the learned potential PET-MAD-S 1.6, and r²SCAN+rVV10 then chose among several forms. Its cell has 64 O, 32 Si and 16 H, and one adsorbate on one side, which is 0.61 per nm².", "search": "The learned potential PET-MAD with D3 and another learned potential proposed poses from 208 starts and 48 further moves. DFT took a few steps in 10 trials, and went on to relax 4. The search was for the whole molecule, and didn't look for its reactions, whose products may lie much lower. Starts were put in contact, so a barrier may lie between the gas and a structure here.", "known_errors": "Against 14 measured energies of small molecules on hydroxylated silica, r²SCAN+rVV10 failed our check. It missed them by 0.51 eV on average (95% of their mean), mostly binding too strongly, and changes between like cases by 0.30 eV (326%). The other methods' errors in the energies were 83% in rev-vdW-DF2, 78% in RPBE-D3, 101% in HSE06-D3 and 93% in ωB97M-V. All but one of those cases set a powder against the best site of a small patch of glass, which has deep hollows and strained Si. They leave out additions across a Si–O bond, by a rule made after the first results. On quartz, the one crystal, r²SCAN+rVV10's error was 5%. None of those adsorbates had Br or F. In 76 adsorptions of molecules on silicon and, less often, its oxide and nitride, mostly weak ones, the mean differences from our values corrected to CCSD(T) were 8% (0.05 eV) for r²SCAN+rVV10, 10% for rev-vdW-DF2, 12% for ωB97M-V, 15% for RPBE-D3 and 17% for HSE06-D3. In 70 random cases, two searches that were at least as thorough as this one differed by over 0.05 eV in five (by up to 1.2 eV, or about 50%), and in a sixth only one of them found a minimum with the molecule whole. So a lower structure is missed in a few per cent or more. In 25 cases, 1.3 to 2 times the area moved the energy by 0.02 eV on average (1%), and 0.19 at most. In 27 cases on nine crystalline faces, a slab half as thick again moved it by 0.01 eV on average (1%) and 0.08 at most, but on rutile TiO₂(110) the thickness moved it by up to 0.3 eV (12%).", "adsorption_energy_eV": {"r²SCAN+rVV10": -0.9, "rev-vdW-DF2": -0.86, "RPBE-D3": -0.69, "HSE06-D3": -0.83, "ωB97M-V": -0.77}, "agreement": "The 5 functionals agree on the sign. They span 0.21 eV, or 23% of r²SCAN+rVV10's value.", "log10_of_the_desorption_rate_per_s": {"about": "Only an estimate, which takes the binding energy for the barrier. Its prefactor of 1e16 per second is assumed, and could be off by two or three powers of ten. Each 0.1 eV of error in the energy is about another, and r²SCAN+rVV10 mostly binds too strongly, so the true rate is probably higher, and may lie outside the range. A reaction may come first.", "150 °C": {"r²SCAN+rVV10": 5, "range_over_the_functionals": [5, 8]}, "300 °C": {"r²SCAN+rVV10": 8, "range_over_the_functionals": [8, 10]}}, "in_r²SCAN+rVV10": {"geometry": {"about": "A bond here is a distance within 0.4 Å of the sum of two covalent radii, or 0.3 Å with H, and a partial one within about 0.7 Å.", "binding": "Its Br is near enough to the surface's O for a long or partial bond. It accepts 2 hydrogen bonds.", "bonds_to_the_surface": {"adsorbate Br (which had bonds to 3 F) to surface O (which had bonds to 1 H and 1 Si)": {"ang": [2.37], "bond_index_ICOBI": [0.17]}}, "hydrogen_bonds_ang": [{"surface O–H···F": 1.77}, {"surface O–H···F": 1.81}], "height_of_its_lowest_F_over_the_outermost_O_ang": 1.13, "its_most_changed_bonds_free_and_adsorbed_ang": {"Br–F": [[1.826, 1.951], [1.739, 1.756], [1.825, 1.812]]}, "angles_free_and_adsorbed_deg": {"at its bonded Br": [[86.4, 86.4, 172.8], [86.8, 89.6, 176.4]]}, "largest_move_in_the_slab_but_for_H_ang": {"O": 0.43}, "shortest_distance_to_its_periodic_images_ang": 9.12}, "parts_of_the_energy_eV": {"straining_the_slab": 0.29, "straining_the_adsorbate": 0.13, "joining_the_two_in_those_shapes": -1.32}, "rVV10's_term_within_the_whole_eV": -0.19, "bader_charges_e": {"net_on_the_adsorbate's_atoms": -0.09, "at_its_closest_bonds_before_and_after": {"adsorbate Br (which had bonds to 3 F)": [1.56, 1.56], "surface O (which had bonds to 1 H and 1 Si)": [-1.46, -1.4]}}, "dipole_of_the_free_adsorbate_debye": 1.29, "shift_of_the_vacuum_level_on_adsorption_eV": 0.12, "vibrations": {"about": "Harmonic and unscaled. The slab is fixed. Modes against the surface are rough, and those under 100 cm⁻¹ aren't listed.", "free_per_cm": [663, 607, 540, 339, 244, 225], "adsorbed_per_cm": [636, 578, 442, 294, 277, 229, 147, 107], "change_of_zero_point_energy_on_adsorption_eV": 0.02}, "other_relaxed_structures": [{"binding": "Its Br is near enough to the surface's O for a long or partial bond. It accepts 2 hydrogen bonds.", "closest_bonds": ["adsorbate Br (which had bonds to 3 F) to surface O (which had bonds to 1 H and 1 Si), 2.34 Å"], "energy_from_the_same_zero_eV": -0.83}], "structure": {"about": "In Å, from the slab's nearest atom, with z along the outward normal.", "cell_ang": [[12.857, 0.0, 0.0], [-2.052, 12.692, 0.0], [0.0, 0.0, 29.0]], "adsorbate": ["Br 1.49 -2.81 0.85", "F 0.09 -2.84 1.91", "F 1.58 -4.62 0.93", "F 1.30 -0.87 0.83"], "nearest_atoms_of_the_slab": ["H 0.00 0.00 0.00", "H 2.52 0.25 0.09", "O 3.33 -2.78 -0.64", "O -0.49 0.49 -0.68", "O 3.23 0.84 -0.20", "H 4.23 -2.63 -0.30", "O 0.25 -1.58 -2.19", "O 1.61 -3.75 -2.38", "Si 3.16 -3.40 -2.17", "Si -0.61 -0.21 -2.14", "O -0.90 -3.94 -1.66", "Si 0.13 -3.14 -2.61", "O 2.85 -7.11 -1.66"]}}, "orbital_levels_from_the_vacuum_eV": {"about": "A thin slab's edges differ from a thick crystal's, and may be those of either face. An empty level within 1.2 eV of the vacuum is left out.", "r²SCAN+rVV10": {"clean_slab_over_the_whole_zone": {"highest_filled": -8.31, "lowest_empty": -1.59}, "free_adsorbate": {"highest_filled": -8.16, "lowest_empty": -5.08}, "with_the_adsorbate_on_the_mesh": {"highest_filled": -8.28, "lowest_empty": -4.43, "shares_of_those_on_the_adsorbate": [0.05, 0.87]}}, "HSE06": {"clean_slab_over_the_whole_zone": {"highest_filled": -9.17, "lowest_empty": -1.4}, "free_adsorbate": {"highest_filled": -9.14, "lowest_empty": -4.62}, "with_the_adsorbate_on_the_mesh": {"highest_filled": -9.19, "lowest_empty": -3.98, "shares_of_those_on_the_adsorbate": [0.02, 0.87]}}}, "runs_below": "They are those on the slab with its adsorbate, and any that ran out of memory. The references' had like inputs, and are left out with their warnings. The first steps were stopped after six on purpose, which the DFT code can call a failure.", "run_times": ["relaxations with a learned potential, and not DFT (116 atoms): 33 s on one shared H100.", "search for poses with the learned potential PET-MAD-S 1.6.0 and D3 (116 atoms): 1,895 s on 16 vCPUs (AMD EPYC).", "r²SCAN+rVV10 first steps from several poses in the DFT code, 3 runs (116 atoms): 226 to 352 s each on 8 vCPUs (AMD EPYC).", "r²SCAN+rVV10 relaxation, 4 runs (116 atoms): 123 to 342 s each on 8 vCPUs (AMD EPYC).", "r²SCAN+rVV10 forces at displaced structures, for vibrations, in the DFT code (116 atoms): 968 s on 8 vCPUs (AMD EPYC).", "r²SCAN+rVV10 single point, 2 runs (116 atoms): 133 to 305 s each on 8 vCPUs (AMD EPYC).", "rev-vdW-DF2 and RPBE single points (116 atoms): 39 s on 8 vCPUs (AMD EPYC).", "HSE06 single point (116 atoms): 11 s on one H200.", "ωB97M-V single point (116 atoms): 27 s on one H200."]}